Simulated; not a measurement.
{"property": "XPS core-level shifts at a defect", "host": "bixbyite Y₂O₃", "formula": "Y2O3", "space_group": "Ia-3", "defect": "Ca on a site of Y next to F on a site of O", "symbol": "Ca_Y–F_O(0)", "charge": 0, "series": ["Core-level shifts of Ca in bixbyite Y₂O₃", "Core-level shifts of F in bixbyite Y₂O₃", "Core-level shifts of the host's atoms around a guest on a site of Y next to F on a site of O in bixbyite Y₂O₃"], "method": "Every value is calculated by DFT, and not measured, in the plane-wave PAW program VASP 6.6.1. The cell has 160 sites, on a lattice from r²SCAN in our DFT code, with one mean-value k-point, a cutoff of 410 eV and the PAW files Ca_sv, F, O and Y_sv. The start is the lowest state of this charge in an earlier search of many sites, shapes and spins, in r²SCAN and HSE06. Its relaxation is in the meta-GGA r²SCAN, as a closed shell. That state's bonds, charges and core levels are used to choose at most three atoms, within 5.5 Å of the defect. On that structure, r²SCAN, the screened hybrid HSE06 and the GGA PBEsol give each one's binding energy as the difference of two total energies (ΔSCF), without and with a whole core hole. Its electron leaves the cell, the valence electrons relax, and the atoms and the other core electrons are held. The hole has no spin, and there is no spin–orbit coupling. Such an energy holds a constant of the PAW file, so only its shift is given, from a reference in the same supercell. Our own code aligns each cell with the perfect one by its far atoms' core levels, and takes out the potential of a charged defect's images, as Kumagai and Oba's point charges (Phys. Rev. B 89, 195205) in the crystal's calculated static permittivity. Bader charges are from critic2, with the smooth valence density summed in the whole density's basins, so they can differ from all-electron ones. The warm-ups start from neutral atoms' density, which in a charged cell draws a harmless warning from VASP's mixer (BRMIX).", "definitions": "A positive shift is to a higher binding energy. It's that between two peaks of one sample, with one Fermi level, in the limit of few defects. A defect that moves the Fermi level also moves all the peaks together, which isn't counted. A charged defect's own potential is counted, with no screening by free carriers or by a nearby defect of the other sign. The initial-state part is from the Kohn–Sham core level in the ground state, and the screening part is the rest, which is negative where the electrons screen the hole better than at the reference. The final state is the one that an SCF with a closed shell reached, and there are no satellites, widths or intensities. Few atoms lie beside a dilute defect, so a shift doesn't show that its peak could be seen. A small v is a vacancy.", "lab_check": "This method missed its lab check, whose mark was a mean miss of 25%. On 36 shifts of a host's atom with one or two known bonds changed, r²SCAN's mean miss was 0.63 eV, or 56% of the measured shifts' mean size (59% in HSE06 and 52% in PBEsol). Of the 34 that were measured at 0.3 eV or more, it gave 33 the right sign and 1 almost no shift, but it gave the smaller shift of Si–H in silicon the wrong sign. All are lines of O, C, Si, Ge or As, so no metal's line was checked, and none was measured at a lone defect in a bulk crystal. They are of the same bond at a surface, at an interface or in a film, where its strain, screening and charge differ. Our shift was too large in 13 of the 14 where our defect was charged (mostly O–H), and too small in 15 of the 22 where it was neutral. On 6 shifts between two forms of a guest, mostly in heavily doped or implanted samples, r²SCAN's mean miss was 2.55 eV (89%), with every sign right. Most of that miss is from two shifts in SiO₂ between forms of opposite charge, which it made about 2.5 times too large.", "known_error": "In our tests in r²SCAN, a cell about twice as large moved 35 shifts at 16 charged defects by a mean 0.02 eV (1.5% of their mean size) and at most 0.08, and 12 shifts at 6 neutral ones by a mean 0.04 eV (6%) and at most 0.15, at a deep defect in silicon. A cutoff of 600 eV with harder PAW files for the light elements moved 20 shifts by a mean 0.01 eV (0.7%). Like atoms' core levels in the perfect cells differ by up to 0.04 eV, and mostly by under 0.01, so a shift of under 0.1 eV means little. Searching 61 defects again, with three times the random moves, found a lower state at 7 of their 183 stable charges (4%).", "lines": [{"line": "Ca 2p", "atom": "Ca1", "which": "the defect's own Ca", "neighbours_in_r²SCAN": "5 O at 2.29 to 2.36 Å and 1 F at 2.43 Å", "Bader_charge_in_r²SCAN_e": 1.57, "against": "the line of Ca_Y(-1) in the same crystal", "shift_eV": {"r²SCAN": 0.49, "HSE06": 0.52, "PBEsol": 0.47}, "agreement_between_methods": "The three methods agree on the sign. They span 0.05 eV, or 10% of their mean size.", "parts_in_r²SCAN_eV": {"initial_state": 0.47, "screening": 0.02}, "alignment_and_images_included_in_r²SCAN_eV": 0.24, "reference_sites_in_r²SCAN": [{"neighbours": "6 O at 2.37 Å", "Bader_charge_e": 1.57}]}, {"line": "F 1s", "atom": "F2", "which": "the defect's own F", "neighbours_in_r²SCAN": "3 Y at 2.33 to 2.46 Å, 1 Ca at 2.43 Å and 4 O at 2.86 to 2.99 Å", "Bader_charge_in_r²SCAN_e": -0.86, "against": "the line of F_O(+1) in the same crystal", "shift_eV": {"r²SCAN": -0.46, "HSE06": -0.47, "PBEsol": -0.44}, "agreement_between_methods": "The three methods agree on the sign. They span 0.03 eV, or 7% of their mean size.", "parts_in_r²SCAN_eV": {"initial_state": -0.5, "screening": 0.04}, "alignment_and_images_included_in_r²SCAN_eV": -0.25, "reference_sites_in_r²SCAN": [{"neighbours": "4 Y at 2.35 to 2.48 Å and 5 O at 2.87 to 3.02 Å", "Bader_charge_e": -0.86}]}, {"line": "O 1s", "atom": "O5", "which": "the O whose bonds the defect changes most, or one of several such, which is on or near a site of its own, 2.3 Å from the nearest part of the defect", "neighbours_in_r²SCAN": "3 Y at 2.22 to 2.30 Å and 1 Ca at 2.35 Å", "Bader_charge_in_r²SCAN_e": -1.46, "against": "the line of O in the perfect crystal", "shift_eV": {"r²SCAN": -0.29, "HSE06": -0.31, "PBEsol": -0.28}, "agreement_between_methods": "The three methods agree on the sign. They span 0.03 eV, or 10% of their mean size.", "parts_in_r²SCAN_eV": {"initial_state": -0.3, "screening": 0.01}, "alignment_and_images_included_in_r²SCAN_eV": -0.01, "reference_sites_in_r²SCAN": [{"neighbours": "4 Y at 2.25 to 2.33 Å", "Bader_charge_e": -1.47}]}], "structure_in_r²SCAN": {"shape": "One Ca lies on a 6-fold site of Y, with 5 O at 2.29 to 2.36 Å and 1 F at 2.43 Å. One F lies on a 4-fold site of O, with 3 Y at 2.33 to 2.46 Å, 1 Ca at 2.43 Å and 4 O at 2.86 to 2.99 Å. Those two atoms are 2.43 Å apart. The site of Y that holds Ca is of kind 1 of 2, which has 6 O at 2.28 Å in the perfect crystal.", "largest_force_eV_per_Å": 0.03, "triplet_above_the_closed_shell_at_this_structure_and_k_point_eV": 4.9, "nearest_and_most_shifted_atoms": {"columns": "atom, x, y and z (Å from the defect's middle), Bader charge (e), and initial-state shift (eV; Ca 2p, F 1s, O 1s and Y 3d) from its own site in the perfect crystal, or for one of the defect's own atoms from its reference", "rows": ["Ca1 -0.814 0.722 -0.538 +1.57 +0.47", "F2 0.814 -0.722 0.538 -0.86 -0.50", "O3 -2.296 2.082 -1.629 -1.46 -0.29", "Y4 1.966 -2.417 -0.565 +2.20 +0.27", "O5 0.663 1.755 -2.043 -1.46 -0.30", "O6 -1.833 -0.880 -1.921 -1.46 -0.30", "Y7 1.586 0.746 2.212 +2.21 +0.25", "O8 0.363 2.153 0.919 -1.46 -0.20", "O9 -2.119 -0.455 1.036 -1.46 -0.21", "Y10 -0.804 -2.030 1.840 +2.19 +0.15", "O11 0.647 -3.542 0.972 -1.47 +0.13", "O12 0.318 -0.811 3.361 -1.47 +0.12", "O13 3.040 -0.732 -1.526 -1.47 +0.14", "O14 3.196 1.687 0.988 -1.47 +0.02", "Y15 -3.045 0.648 -3.163 +2.19 -0.15", "Y16 -0.747 3.302 -2.824 +2.19 -0.14", "O17 3.188 -3.616 -2.004 -1.46 +0.17"]}, "references": {"Ca_Y(-1)": "One Ca lies on a 6-fold site of Y, with 6 O at 2.37 Å. The site of Y that holds Ca is of kind 1 of 2, which has 6 O at 2.28 Å in the perfect crystal.", "F_O(+1)": "One F lies on a 4-fold site of O, with 4 Y at 2.35 to 2.48 Å and 5 O at 2.87 to 3.02 Å."}, "primitive_cell_Å": ["5.3045 5.3045 5.3045", "5.3045 -5.3045 -5.3045", "-5.3045 5.3045 -5.3045"], "supercell_matrix": [[-1, 1, 0], [0, -1, 1], [1, 2, 1]], "nearest_image_Å": 15}, "run_times": ["r²SCAN relaxation in VASP, with core levels and a triplet's single point, 3 runs (160 atoms): 1,073 to 1,728 s each on 16 vCPUs (AMD EPYC, Intel Xeon).", "r²SCAN relaxation of the perfect cell in VASP, with core levels and Bader charges (160 atoms): 566 s on 16 vCPUs (AMD EPYC).", "r²SCAN single point in VASP, and its Bader charges in critic2, 4 runs (160 atoms): 398 to 779 s each on 16 vCPUs (AMD EPYC, Intel Xeon).", "r²SCAN single points without a core hole and with each, in VASP, from a semilocal warm-up, 4 runs (160 atoms): 780 to 1,556 s each on 16 vCPUs (AMD EPYC).", "HSE06 single point without a core hole, in VASP, from a semilocal warm-up, 4 runs (160 atoms): 2,419 to 3,844 s each on 16 vCPUs (AMD EPYC).", "HSE06 single point with a core hole, in VASP, from a semilocal warm-up, 6 runs (160 atoms): 2,835 to 6,604 s each on 16 vCPUs (AMD EPYC, Intel Xeon).", "PBEsol single points without a core hole and with each, in VASP, from a semilocal warm-up, 4 runs (160 atoms): 494 to 856 s each on 16 vCPUs (AMD EPYC).", "PBEsol single point without a core hole, in VASP, from a semilocal warm-up (160 atoms): 256 s on 16 vCPUs (AMD EPYC)."]}